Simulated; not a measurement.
{"formula": "BaNiIn6", "space_group": "P4/mmm", "property": "orbital make-up of the electronic states", "method": {"name": "r²SCAN, with Löwdin's projections of the states", "program": "our DFT code", "known_error": "In our tests on 61 crystals, our DFT code and VASP agreed within 0.05 eV on a centre and 1 point on a share nine times in ten, but another choice of orbitals often changes a share by 10 to 60% of itself, and typically moves a centre by 0.1 eV, or by 0.3 for an early metal's d and 0.7 for a metal's p."}, "notes": ["Our DFT code projects the states on free atoms' orbitals, made orthogonal by Löwdin's method, and our own script averages over energy, so counts and shares are approximate.", "A shell's centre is the mean energy of the middle 80% of its filled states, over all its element's atoms, and its marks are the means around their 10% and 90% points. Its count includes its share of the bonds, so a formally empty shell has one too.", "Energies are from the Fermi level, and states are counted down to −12 eV, or −17 for Ba 5p, In 5s and In 5p. A shell may have gaps between its marks, so its centre is a mean and needn't be a level. Weight in a distant band can pull a mark far out, and the centre too.", "Densities of states are of both spins, and are converged to about 5%, except beside narrow peaks and in dips. Those at the Fermi level are averaged over about 0.1 eV, so beside a steep edge they take in its tail.", "The rest of the states lies in shells that aren't named, such as most elements' outer s, or in no orbital, as between the atoms. Most metals' empty p shells aren't projected on, so their neighbours' counts and shares take in part of that weight.", "The empty d shell of Ba is projected on for the shares, and not for the counts.", "The d shell of Ba is wide enough to take in part of the neighbours' states, so its weight at the Fermi level can be too high.", "These states are calculated without spin–orbit coupling, which would split Ba 5p and In 5p."], "structure": {"cell": {"a": 4.716, "c": 9.228}, "sites": [["Ba", "1a", 0, 0, 0], ["Ni", "1b", 0, 0, 0.5], ["In", "2h", 0.5, 0.5, 0.1523], ["In", "4i", 0, 0.5, 0.3432]], "relaxed_in": "r²SCAN", "starting_structure": "a calculated one from the Alexandria database"}, "values": {"filled_shells": {"Ba 5p": {"electrons_per_atom": 5.9, "centre_eV": -14.03, "lower_mark_eV": -14.2, "upper_mark_eV": -13.5}, "Ni 3d": {"electrons_per_atom": 8.9, "centre_eV": -1.55, "lower_mark_eV": -2.4, "upper_mark_eV": -0.9}, "In 5s": {"electrons_per_atom": 1.1, "centre_eV": -5.81, "lower_mark_eV": -8.7, "upper_mark_eV": -2.2}, "In 5p": {"electrons_per_atom": 2.2, "centre_eV": -3.07, "lower_mark_eV": -7.6, "upper_mark_eV": -0.6}}, "states_at_the_fermi_level_per_eV_per_atom": 0.32, "mean_states_per_eV_per_atom_in_ranges_from_the_fermi_level": {"−1.5 to 0 eV": 0.78, "−0.3 to 0 eV": 0.36, "0 to 0.3 eV": 0.34, "0 to 1.5 eV": 0.35}, "shares_at_the_fermi_level_percent": {"In 5p": 59, "Ba 5d": 14, "Ni 3d": 12, "In 5s": 10, "the rest": 4}, "states_at_the_fermi_level_per_eV_per_atom_of_its_element": {"Ba 5d": 0.36, "Ni 3d": 0.32, "In 5s": 0.044, "In 5p": 0.26}}, "ground_state": {"method": "r²SCAN", "program": "our DFT code", "energy_above_hull_meV_per_atom": 48, "magnetic_order": "none"}, "notes_on_the_results": {"notes": ["Within 1.5 eV of the Fermi level the density of states, per eV and atom and averaged over about 0.1 eV, is highest (1.77) at −1.30 eV. It stays above half of that from −1.53 to −1.02 eV, which reaches beyond those 1.5 eV. Within 1.5 eV of the Fermi level it is lowest (0.27) at +0.80 eV."]}, "run_times": {"this_property": ["Our DFT code, r²SCAN single point with density of states, 2 runs (8 atoms, 256 k-points, 1,372-point k-mesh for the density of states): 16 to 17 s each on 16 vCPUs (AMD EPYC).", "Of these, the runs added for the analysis of the shells (methods run: r²SCAN) used 4.5 vCPU-minutes.", "Of these, the runs added for the analysis of the Fermi level (methods run: r²SCAN) used 4.3 vCPU-minutes.", "A calculation may also rest on runs that weren't added for it."]}}